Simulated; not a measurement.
{"formula": "La2AgC", "space_group": "Cmcm", "property": "relaxed structure and formation energy", "method": {"name": "r²SCAN", "program": "dft", "known_error": "On alloys and other crystals with few anions or none in our tests, it missed measured formation enthalpies by 0.05 eV per atom and volumes by 1.5% on average. Its competing phases and elements may have used any of our builds. Put on one zero, their energies agreed within 0.13 meV per atom in nine of ten, but about one magnetic run in fifty ended in another state."}, "notes": ["A learned potential took the relaxation's first steps, and DFT finished it. No distortion of lower symmetry was looked for, except any that an order of spins or orbitals brings, so the crystal may be unstable against one.", "The hull is built from a list of measured and predicted phases of these elements, in the same method. Most of those were relaxed by a learned potential and then loosely by DFT, which in a few left the potential's cell as it was.", "In our tests the cohesive energies of 22 transition metals missed by 0.4 eV per atom on average, and a compound carries its elements' errors in proportion.", "The states at the Fermi level are averaged over about 0.1 eV.", "A label such as La1 counts that element's sites, in the structure's order.", "The formation energy is relative to double hcp La, fcc Ag and graphite.", "Our list of phases has no other structure of this formula, so none was compared."], "values": {"formation_energy_eV_per_atom": -0.233, "energy_above_hull_meV_per_atom": 45, "cohesive_energy_eV_per_atom": 4.82, "band_gap_eV": 0.0, "states_at_fermi_level_per_eV_per_atom": 0.55, "unenhanced_sommerfeld_coefficient_mJ_per_K2_per_mol_of_atoms": 1.3, "density_g_per_cm3": 6.84, "volume_Å3_per_atom": 24.14, "magnetic_order": "none", "dimensions_of_bonding": 3, "is_polar": false, "nearest_neighbours_Å": {"La–C": 2.58, "Ag–Ag": 3.1}, "neighbours": {"La1": "2 C at 2.58 Å (91° apart), 6 Ag (2 at 3.22 and 4 at 3.51 Å) and 7 La (1 at 3.66, 2 at 3.69 and 4 at 3.90 Å)", "La2": "4 C (2 at 2.62 and 2 at 2.75 Å), 1 Ag at 3.26 Å and 11 La (5 at 3.66, 2 at 3.69 and 4 at 3.90 Å)", "Ag": "4 Ag (2 at 3.10 and 2 at 3.69 Å) and 7 La (2 at 3.22, 1 at 3.26 and 4 at 3.51 Å)", "C": "6 La (2 at 2.58, 2 at 2.62 and 2 at 2.75 Å) [CLa₆ octahedron, angles 86 to 94°]"}, "lowest_mixture_of_other_formulas": [{"formula": "LaAg", "space_group": "Pnma", "share_of_atoms": 0.5, "formation_energy_eV_per_atom": -0.268, "structure_is_by_analogy": true}, {"formula": "LaC", "space_group": "P-1", "share_of_atoms": 0.5, "formation_energy_eV_per_atom": -0.287, "structure_is_from": "Alexandria"}], "energy_above_that_mixture_meV_per_atom": 45}, "structure": {"cell": {"a": 3.688, "b": 19.12, "c": 5.478}, "sites": [["La", "4c", 0, 0.1, 0.25], ["La", "4c", 0, 0.2915, 0.25], ["Ag", "4c", 0, 0.462, 0.25], ["C", "4c", 0, 0.6943, 0.25]], "relaxed_in": "r²SCAN", "before_relaxation": {"source": "a calculated one from the Open Quantum Materials Database", "space_group": "Cmcm", "cell": {"a": 3.663, "b": 19.332, "c": 5.455}, "sites": [["La", "4c", 0, 0.1018, 0.25], ["La", "4c", 0, 0.2914, 0.25], ["Ag", "4c", 0, 0.4616, 0.25], ["C", "4c", 0, 0.6941, 0.25]]}}, "notes_on_the_results": {"notes": ["Through its 2 C, La1 shares an edge with 1 La, and corners with 8 La (La–C–La 91 to 179°). Through its 4 C, La2 shares edges with 5 La, and corners with 10 La (La–C–La 90 to 179°). That count leaves out Ag.", "No lower state came from starting with parallel or opposed spins. The first, coarse run had moments, which died in the relaxation."]}, "run_times": {"relaxation_and_ground_state": ["The learned potential PET-MAD, first guess at the structure, which DFT may not use (8 atoms): 9 s on 4 vCPUs (Intel Xeon).", "r²SCAN single point, 10 runs (8 atoms): from 9 s (160 k-points, light settings) to 28 s (160 k-points, spin-polarised, light settings) on 4 vCPUs (AMD EPYC), summing to 3.1 min.", "r²SCAN single point, 2 runs (16 atoms, spin-polarised, light settings): 13 s (80 k-points) and 25 s (120 k-points) on 16 vCPUs (AMD EPYC).", "r²SCAN relaxation (8 atoms, 200 k-points, spin-polarised, 5 steps): 20 s on 16 vCPUs (AMD EPYC).", "r²SCAN single point with band energies (8 atoms, 288 k-points, bands at 202 k-points): 11 s on 16 vCPUs (AMD EPYC).", "Together these used 31 vCPU-minutes."]}}